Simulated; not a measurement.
{"formula": "AlSiP", "space_group": "P3m1", "property": "point defect", "of": {"defect": "Ge on P's site", "site": ["P", "1c", "2/3", "1/3", 0.4181]}, "method": {"name": "r²SCAN supercell at one k-point, searched from several starting structures in PBEsol, corrected for its size, and set against HSE06's band edges", "program": "VASP 6.6.1, with our DFT code for the band edges and the permittivity, and pydefect 0.10.1 for the correction", "known_error": "Twenty-four acceptors' levels were 0.26 eV from measured ones on average, and mostly too deep; formation energies were 0.5 eV off for Schottky and Frenkel pairs, nearly all in halides, and a like calculation of neutral oxygen vacancies was 0.8 eV off."}, "notes": ["The remaining notes are on the crystal's structure and ground state.", "The gap in r²SCAN is typically 20 to 30% too narrow, by our tests."], "caution": "Some of these results are doubtful; see the notes after them.", "values": {"host_band_gap_eV": 1.65, "stable_charges": [0, -1], "transition_levels": [{"charges": "0/-1", "above_valence_band_eV": 0.56, "below_conduction_band_eV": 1.09}], "formation_energy_with_fermi_level_at_valence_band_top_eV": {"+1": 1.2, "0": 0.97, "-1": 1.53}, "formation_energy_with_fermi_level_in_mid_gap_eV": 0.71, "growth_for_these_energies": {"favours_the_defect": "most", "chemical_potentials_from_elements_at_0_K_eV": {"Ge": 0.0, "P": -1.49}, "in_equilibrium_with": ["the phases into which the crystal would decompose, in its place", "elemental Al", "elemental Ge", "solid AlP from the Materials Project"]}, "unpaired_electrons": {"0": 1, "-1": 0}, "capture_of_a_carrier": {"charge_before": 0, "captures": "electron", "zero_phonon_line_eV": 1.09, "relaxation_energy_eV": 0.14, "mean_phonon_energy_meV": 47, "huang_rhys_factor": 2.9, "classical_barrier_to_nonradiative_capture_eV": 1.63, "emission_peak_if_radiative_eV": 0.95, "emission_width_at_300_K_eV": 0.22}}, "structure": {"cell": {"a": 3.865, "c": 9.527}, "sites": [["Al", "1a", 0, 0, 0], ["Al", "1b", "1/3", "2/3", 0.3331], ["Si", "1a", 0, 0, 0.7401], ["Si", "1c", "2/3", "1/3", 0.6586], ["P", "1b", "1/3", "2/3", 0.0863], ["P", "1c", "2/3", "1/3", 0.4181]], "relaxed_in": "r²SCAN", "starting_structure": "a calculated one from the Alexandria database"}, "ground_state": {"method": "r²SCAN", "program": "our DFT code", "energy_above_hull_meV_per_atom": 58, "magnetic_order": "none"}, "notes_on_the_results": {"notes": ["Charges from +1 to −1 were calculated, in a supercell of 54 atoms whose images lie 11.6 Å apart. There, at one mean-value k-point, away from Γ, VASP relaxed ten defect structures with PBEsol, and then, with r²SCAN, the best at each charge that the defect held. A relaxation stops, often at its first step in the second functional, once it is predicted to gain under 4 meV more in the first or 8 meV in the second, and that gain is counted. One that runs out of steps may have up to 50 meV left. The size correction (after Kumagai and Oba) uses a static permittivity of 10.3 to 10.5 by axis. Of two sites it is on the one that is lowest at a charge of −1, by 0.28 eV in PBEsol. Its other charges were started only there, and on another site its levels may differ.", "Aligned by the mean electrostatic potential, HSE06's valence-band top lies 0.30 eV below r²SCAN's, and its conduction-band bottom 0.05 eV above r²SCAN's, whose gap is 1.30 eV with the supercell's settings. Unless it is said below, a deep level stays put while those edges move, so its depth changes by that edge's shift.", "No positive state was found to be stable in the gap (though the crossing (+1/0) lies only 0.23 eV inside the valence band).", "At a charge of −1, it has 1 Si at 2.35 Å and 3 Al at 2.40 Å, where P had 1 Si at 2.29 Å and 3 Al at 2.37 Å. At a charge of 0, with one unpaired electron, it has 1 Si at 2.34 Å and 3 Al at 2.41 to 2.45 Å, where P had 1 Si at 2.29 Å and 3 Al at 2.37 Å.", "These energies put the crystal 58 meV per atom above its competing phases of other formulas, so it is taken as level with them, which narrows the chemical potentials' range or fixes them.", "At a charge of 0 the defect can capture an electron from the conduction-band bottom, which frees 1.09 eV. The atoms then move, by 0.9 amu^½ Å in mass-weighted distance, and give 0.14 eV to phonons, so the emission peaks at 0.95 eV. Of that relaxation, 0.03 eV is the correction for the cell's size, mostly for the ions' polarisation beyond it. The motion and its forces are only those within the cell. By the forces that set off that motion, the phonons' mean energy is 47 meV, and so the Huang–Rhys factor is 2.9. That makes the band 0.19 eV wide at half its height in the cold, and 0.22 eV at 300 K. The two states' parabolas cross 1.6 eV up, which is the classical barrier to capture without light. Any error in HSE06's gap passes into these energies. Stiff modes rule the phonons' mean energy, so the Huang–Rhys factor is a lower bound. In our tests in GaN, this method's emission peaks were 0.15 to 0.9 eV too low.", "With the Fermi level less than 0.12 eV below the conduction-band bottom its energy is below zero, so it would form until it had pushed the Fermi level back. No growth is in equilibrium with so unstable a crystal. Its own atoms' chemical potentials are on average 0.06 eV higher than those that are used, and one element's may be many times that, which would shift the formation energies, but not the levels.", "At a charge of +1, where it isn't stable, the last carriers may be the band's own, which only so small a cell holds near the defect. Only the nearest neighbours are listed, so longer bonds may be left out."]}, "run_times": {"this_property": ["Our DFT code, r²SCAN single point (6 atoms, 72 k-points): 5 s on 4 vCPUs (AMD EPYC).", "Our DFT code, HSE06 single point with band energies (6 atoms, 144 k-points, bands at 1 k-point): 23 s on 16 vCPUs (AMD EPYC).", "Our DFT code, r²SCAN single point with band energies (6 atoms, 144 k-points, bands at 4 k-points): 4 s on 4 vCPUs (AMD EPYC).", "Our DFT code, r²SCAN DFPT Γ-point phonons, permittivity and Born charges with their ground state (6 atoms, 144 k-points, 576-point k-mesh for the density and further k-points of its own for the field's response): 17 s on 16 vCPUs (AMD EPYC).", "pydefect, finite-size charge corrections, 13 runs: 2 to 3 s each on 4 vCPUs (AMD EPYC), summing to 30 s.", "Its runs, timed or not, include those on the perfect crystal, and any on an element, but not those behind its hull of competing phases."]}}